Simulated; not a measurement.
{"formula": "Ca2Au8Sn", "space_group": "C2/m", "property": "band gap", "method": {"name": "HSE06, without phonons or spin–orbit coupling", "program": "dft", "known_error": "In our tests HSE06 closed several narrow gaps, of up to 0.3 eV, and an optical one of 0.75 eV. A zero can also be false where the real crystal has a lower symmetry."}, "values": {"band_gap_eV": 0.0, "band_gap_with_spin_orbit_eV": null}, "structure": {"cell": {"a": 16.097, "b": 5.723, "c": 5.003, "beta": 101.48}, "sites": [["Ca", "4i", 0.3825, 0, 0.4205], ["Au", "4g", 0, 0.2598, 0], ["Au", "4i", 0.18, 0, 0.6144], ["Au", "8j", 0.1764, 0.2462, 0.1191], ["Sn", "2c", 0, 0, 0.5]], "relaxed_in": "r²SCAN", "starting_structure": "a calculated one from the Alexandria database"}, "ground_state": {"method": "r²SCAN", "program": "dft", "energy_above_hull_meV_per_atom": 45, "band_gap_eV": 0.0, "band_gap_with_spin_orbit_eV": 0.0, "magnetic_order": "none"}, "notes_on_the_results": {"notes": ["HSE06 with spin–orbit coupling wasn't run, since so plain a metal would have no gap with it either."]}, "run_times": {"this_property": ["HSE06 single point with band energies (11 atoms, 75 k-points, bands at 12 k-points): 19 s on 16 vCPUs (AMD EPYC)."]}}